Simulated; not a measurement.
{"formula": "MgGa2O4", "space_group": "Imma", "property": "point defect", "of": {"defect": "Ga on Mg's site"}, "method": {"name": "r²SCAN supercell at one k-point, searched from several starting structures in PBEsol, relaxed in VASP, given its energies by single points in our DFT code, corrected for its size, and set against HSE06's band edges", "program": "VASP 6.6.1 for the supercells' structures, with our DFT code for their energies, our DFT code for the band edges and the permittivity, and pydefect 0.10.1 for the correction", "known_error": "This sort of defect wasn't checked systematically, but donors' levels deeper than 0.1 eV were 0.4 eV from measured ones on average, and anion vacancies' 0.6 eV; formation energies were 0.5 eV off for Schottky and Frenkel pairs, nearly all in halides, and a like calculation of neutral oxygen vacancies was 0.8 eV off. All those tests but the oxygen vacancies' had VASP's energies for the supercells, and not our DFT code's. The cells weren't relaxed again in our DFT code, which would usually change the energies only slightly."}, "notes": ["Charges from +1 to −1 were calculated, in a supercell of 84 atoms whose images lie 10.1 Å apart. There, at one mean-value k-point, away from Γ, VASP relaxed ten defect structures with PBEsol, and then, with r²SCAN, the best at each charge that the defect held. A relaxation stops, often at its first step in the second functional, once it is predicted to gain under 4 meV more in the first or 8 meV in the second, and that gain is counted. One that runs out of steps may have up to 50 meV left. The size correction (after Kumagai and Oba) uses a static permittivity of 9.1 to 10.5 by axis.", "The remaining notes are on the crystal's structure and ground state.", "The gap in r²SCAN is typically 20 to 30% too narrow, by our tests."], "caution": "Some of these results are doubtful; see the notes after them.", "values": {"host_band_gap_eV": 4.55, "stable_charges": [1, 0], "further_charges_may_be_stable": true, "transition_levels": [{"charges": "+1/0", "above_valence_band_eV": 4.51, "below_conduction_band_eV": 0.04, "kind": "shallow donor"}], "formation_energy_with_fermi_level_at_valence_band_top_eV": {"+1": -3.87, "0": 0.64}, "formation_energy_with_fermi_level_in_mid_gap_eV": -1.6, "growth_for_these_energies": {"favours_the_defect": "most", "chemical_potentials_from_elements_at_0_K_eV": {"Ga": -0.18, "Mg": -2.91}, "in_equilibrium_with": ["solid Ga₂O₃ from the Materials Project", "solid GaO from our own calculations"]}, "opposite_growth": {"chemical_potentials_from_elements_at_0_K_eV": {"Ga": -3.73, "Mg": -4.85}, "in_equilibrium_with": ["O₂ gas at 1000 K and 1 bar", "solid MgO from the Materials Project"], "adds_to_formation_energy_eV": 1.62}}, "structure": {"cell": {"a": 5.814, "b": 5.898, "c": 8.241}, "sites": [["Mg", "4c", 0.25, 0.25, 0.25], ["Ga", "4a", 0, 0, 0], ["Ga", "4e", 0, 0.25, 0.6347], ["O", "8h", 0, 0.009, 0.2375], ["O", "8i", 0.2359, 0.25, 0.0003]], "relaxed_in": "r²SCAN", "starting_structure": "a calculated one from the Materials Project"}, "ground_state": {"method": "r²SCAN", "program": "our DFT code", "energy_above_hull_meV_per_atom": 6, "magnetic_order": "none"}, "notes_on_the_results": {"notes": ["Aligned by the mean electrostatic potential, HSE06's valence-band top lies 0.83 eV below r²SCAN's, and its conduction-band bottom 0.28 eV above r²SCAN's, whose gap is 3.44 eV with the supercell's settings. Unless it is said below, a deep level stays put while those edges move, so its depth changes by that edge's shift.", "The formation energies and levels are from single points in our DFT code with r²SCAN, at the same k-point, on the structures that VASP relaxed: the perfect cell's and the defect's at a charge of +1. The elements' energies are our DFT code's too, as the chemical potentials are. The structures, the spins, the orbitals that decide which states count and the band masses are VASP's. So are r²SCAN's own gap and band edges above.", "The level (+1/0) is shallow: no deeper state of its electron was found by a search that began in PBEsol, and a hydrogen-like model with a calculated band mass of 0.29 free-electron masses binds it by roughly 0.04 eV.", "At a charge of +1, it has 6 O at 1.97 to 2.00 Å, where Mg had 6 O at 2.04 Å.", "At a charge of −1 the extra electrons spread widely from each of the search's usual starting structures that settled in PBEsol, whose conduction band lies too low. So four distorted starting structures were relaxed again at a k-point where that band lies 0.75 eV higher. None gave a settled structure with those electrons localised in the gap. A DX centre isn't ruled out.", "O₂ is taken as no richer than at 1000 K and 1 bar, and all else is at 0 K. With the Fermi level less than 3.87 eV above the valence-band top its energy is below zero, so it would form until it had pushed the Fermi level back.", "Only the nearest neighbours are listed, so longer bonds may be left out. HSE06 often makes so wide a gap too narrow, by a few tenths of an eV or, in the widest, by over 2 eV, so levels may lie further from one edge or both than is given, and one just inside the true gap may be missed. The edges' error also passes into the formation energies of charged states, and of those with a shallow or localised carrier.", "The remaining notes are on the crystal's structure and ground state.", "The crystal lies 6 meV per atom above another structure of this formula, one from OQMD in space group P4_122."]}, "run_times": {"this_property": ["Our DFT code, r²SCAN single point, 3 runs: from 5 s (14 atoms, 4×4×4 k-mesh) to 36 s (84 atoms, 1 k-point) on 4 vCPUs (Intel Xeon), summing to 64 s.", "Our DFT code, HSE06 single point with band energies (14 atoms, 48 k-points, bands at 1 k-point): 23 s on 16 vCPUs (AMD EPYC).", "Our DFT code, r²SCAN single point with band energies (14 atoms, 5×5×5 k-mesh, bands at 4 k-points): 8 s on 4 vCPUs (AMD EPYC).", "Our DFT code, r²SCAN DFPT Γ-point phonons, permittivity and Born charges with their ground state (14 atoms, 4×4×4 k-mesh, further k-points of its own for the field's response): 25 s on 16 vCPUs (AMD EPYC).", "pydefect, finite-size charge corrections, 11 runs: 2 to 3 s each on 4 vCPUs (AMD EPYC), summing to 24 s.", "Its runs, timed or not, include those on the perfect crystal, and any on an element, but not those behind its hull of competing phases."]}}